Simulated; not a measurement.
{"formula": "InMo6Se8", "space_group": "R-3", "property": "plasma frequency and Fermi velocity", "method": {"name": "r²SCAN", "program": "The DFT code and BoltzTraP2 26.3.1", "known_error": "In our tests on 28 metals, its plasma frequencies missed the measured ones by 13% in the median and were mostly too high, most of all in the magnets Fe and FeSn, at 1.7 and 2.6 times the measured."}, "notes": ["BoltzTraP2 interpolated the bands from 342 irreducible k-points. The sums over the Fermi surface are at 300 K, without spin–orbit coupling. The plasma frequency is Drude's, unscreened. All electrons are taken to have one mean free path λ, which isn't calculated. Correlations that make electrons heavier are left out."], "values": {"plasma_frequency_eV": 1.41, "rms_fermi_velocity_1e5_m_per_s": 1.5, "resistivity_times_mean_free_path_1e-16_ohm_m2": 43.5, "lowest_plasma_frequency_eV": 1.36, "highest_plasma_frequency_eV": 1.5, "resistivity_times_mean_free_path_along_best_axis_1e-16_ohm_m2": 40.4, "resistivity_times_mean_free_path_along_worst_axis_1e-16_ohm_m2": 45.2}, "structure": {"cell": {"a": 9.661, "c": 12.086}, "sites": [["In", "3a", 0, 0, 0], ["Mo", "18f", 0.0122, 0.1648, 0.4084], ["Se", "6c", 0, 0, 0.2437], ["Se", "18f", 0.0078, 0.3705, 0.2506]], "relaxed_in": "r²SCAN", "starting_structure": "a calculated one from the Materials Project"}, "ground_state": {"method": "r²SCAN", "program": "dft", "energy_above_hull_meV_per_atom": 32, "magnetic_order": "none"}, "notes_on_the_results": {"notes": ["The plasma frequency is 1.36 eV in the ab plane and 1.50 along c, with a root mean square of 1.41.", "The resistivity times λ is 45.2 × 10⁻¹⁶ Ω m² in the ab plane and 40.4 along c, with a harmonic mean of 43.5."]}, "run_times": {"this_property": ["r²SCAN single point with band energies, 5 runs (15 atoms, 128 k-points): from 12 s (bands at 46 k-points) to 26 s (bands at 320 k-points) on 16 vCPUs (AMD EPYC), summing to 1.7 min.", "BoltzTraP2, band interpolation and Boltzmann transport, 3 runs (15 atoms): from 2 s (5 bands, 120 irreducible k-points) to 3 s (4 bands, 46 irreducible k-points) on 4 vCPUs (Intel Xeon), summing to 7 s.", "Together these used 28 vCPU-minutes."]}}